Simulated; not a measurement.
{"formula": "Cs2RbPtO2", "space_group": "Pnnm", "property": "Bader charges", "method": {"name": "r²SCAN+rVV10, with Bader's analysis of the density", "program": "our DFT code", "known_error": "In our tests on over 100 crystals, our DFT code's and VASP's mean charges of an element differed by 0.01 e in the median, and by about 0.3 e at most, in perchlorates, where our DFT code's match a calculation with all the electrons."}, "notes": ["A Bader charge is not an oxidation state: in a salt it's usually smaller, and in an alloy it also counts how the atoms share the space.", "Our own script averages the atoms' charges, and gives any maximum of the density on a bond between two like atoms of a non-metal or metalloid to those atoms.", "The values leave out spin–orbit coupling.", "The remaining notes are on the crystal's structure and ground state.", "Without a U, the gap in r²SCAN+rVV10 of a compound with moments on an open d shell can be several times too narrow.", "The magnetic orders were compared without spin–orbit coupling, which is strong on Pt, and can change which is lowest.", "r²SCAN+rVV10 can choose the wrong magnetic order, or give one to a crystal that really has none."], "values": {"mean_charges_e": {"Cs": 0.76, "Rb": 0.82, "Pt": 0.0, "O": -1.17}, "mean_basin_volumes_Å3": {"Cs": 34.2, "Rb": 26.7, "Pt": 33.0, "O": 15.9}}, "structure": {"cell": {"a": 6.195, "b": 11.28, "c": 4.574}, "sites": [["Cs", "4g", 0.3955, 0.2351, 0], ["Rb", "2a", 0, 0, 0], ["Pt", "2c", 0, 0.5, 0], ["O", "4g", 0.2534, 0.6009, 0]], "relaxed_in": "r²SCAN+rVV10", "starting_structure": "a calculated one from the Alexandria database"}, "ground_state": {"method": "r²SCAN+rVV10", "program": "our DFT code", "energy_above_hull_meV_per_atom": 20, "magnetic_order": "antiferromagnetic"}, "run_times": {"this_property": ["Our DFT code, r²SCAN+rVV10 single point with Bader charges (24 atoms, 60 k-points, spin-polarised): 71 s on 16 vCPUs (Intel Xeon)."]}}